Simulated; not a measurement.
{"formula": "LaCuF6", "space_group": "R-3", "property": "band gap", "method": {"name": "HSE06, without phonons or spin–orbit coupling", "program": "dft", "known_error": "In our tests on 44 magnetic insulators of 3d metals, HSE06 missed the measured gap, mostly an edge of absorption, by 0.7 eV on average, and was usually too wide."}, "notes": ["Whether the gap is direct is judged in the zone of the magnetic cell, which is twice as large as the crystal's primitive cell and folds its bands.", "Excitations within a partly filled d shell can absorb light far below this gap.", "The remaining notes are on the crystal's structure and ground state.", "r²SCAN can choose the wrong magnetic order, or give one to a crystal that really has none."], "structure": {"cell": {"a": 5.213, "c": 14.712}, "sites": [["La", "3a", 0, 0, 0], ["Cu", "3b", 0, 0, 0.5], ["F", "18f", -0.021, 0.2811, 0.5752]], "relaxed_in": "r²SCAN", "starting_structure": "a calculated one from the Alexandria database"}, "values": {"band_gap_eV": 4.27, "gap_type": "direct", "least_direct_gap_eV": 4.27}, "ground_state": {"method": "r²SCAN", "program": "dft", "energy_above_hull_meV_per_atom": 79, "band_gap_eV": 2.25, "magnetic_order": "antiferromagnetic"}, "run_times": {"this_property": ["HSE06 single point (16 atoms, 32 k-points, spin-polarised): 23 s on 16 vCPUs (AMD EPYC)."]}}